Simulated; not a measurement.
{"formula": "Gd2OsIrP2O2", "space_group": "P-4m2", "property": "Mössbauer parameters", "of": {"nucleus": "189Os"}, "method": {"name": "r²SCAN", "program": "dft", "known_error": "These runs use the DFT code's usual PAW data, as the ground state did."}, "notes": ["The parameters are for atoms at rest. Velocities are for the γ ray of 36.2 keV. The coupling is eQVzz, for the ground level's tabulated quadrupole moment Q of +860 mb (Stone, IAEA, INDC(NDS)-0833, 2021).", "The hyperfine field rests on the calculated magnetic order, leaves out its orbital and dipolar parts, which can be as large, and isn't given as a value. It has hardly been tested at this nucleus, and may be several times off.", "The isomer shift is against a source of ¹⁸⁹Ir, from the density at the nucleus by a straight line that is fitted to the measured shifts of 5 sites. So few sites, none of them in an alloy, make the known error itself unsure, and three of them are complex ions, which we calculated in salts of our own choice. We haven't compared this nucleus's calculated couplings with measured ones.", "Spin–orbit coupling is left out, which can move the gradients at and beside Gd, Os and Ir. In our tests it moved some heavy elements' by next to nothing, and Bi's in Bi₂Se₃ by over half.", "The gradients are those of the magnetic state, whose order, uneven filling of the orbitals or slight distortion can give a site a gradient or an asymmetry that the structure's symmetry forbids.", "The remaining notes are on the crystal's structure and ground state.", "r²SCAN can choose the wrong magnetic order in a metal."], "values": {"sites": {"Os": {"isomer_shift_mm_per_s": 0.57, "quadrupole_coupling_mm_per_s": 8.84, "Vzz_1e21_V_per_m2": 12.4, "asymmetry": 0, "Vzz_axis": "along c", "contact_hyperfine_field_T": null}}}, "structure": {"cell": {"a": 3.98, "c": 8.079}, "sites": [["Gd", "2g", 0, 0.5, 0.3622], ["Os", "1a", 0, 0, 0], ["Ir", "1b", 0.5, 0.5, 0], ["P", "2g", 0, 0.5, 0.8481], ["O", "1c", 0.5, 0.5, 0.5], ["O", "1d", 0, 0, 0.5]], "relaxed_in": "r²SCAN", "starting_structure": "a calculated one from the Open Quantum Materials Database"}, "ground_state": {"method": "r²SCAN", "program": "dft", "energy_above_hull_meV_per_atom": 0, "magnetic_order": "antiferromagnetic"}, "notes_on_the_results": {"notes": ["At Os the calculation gives a contact hyperfine field of zero.", "By Löwdin's projections in the DFT code, Os's d orbitals hold 7.26 electrons, and dxy + dx²−y² − (dxz + dyz)/2 − dz² is −0.29, with z along the axis of Vzz. These counts move charge from anions to cations, so they compare only between sites with like neighbours, and to about 0.03 electron. A positive imbalance makes Vzz more positive, but uneven p orbitals, which aren't counted, often outweigh it."]}, "run_times": {"this_property": ["r²SCAN single point with electric field gradients (8 atoms, 3,072 k-points, spin-polarised): 4.3 min on 4 vCPUs (Intel Xeon).", "r²SCAN single point with electric field gradients on a coarser k-mesh as a check (8 atoms, 1,440 k-points, spin-polarised): 3.8 min on 4 vCPUs (Intel Xeon).", "r²SCAN single point (8 atoms, 648 k-points, spin-polarised): 66 s on 16 vCPUs (Intel Xeon).", "Together these used 50 vCPU-minutes."]}}